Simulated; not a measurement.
{"formula": "Li2AuIn", "space_group": "F-43m", "property": "optical response and colour of a metal", "method": {"name": "r²SCAN", "program": "dft", "known_error": "In our tests on 21 metals, its reflectance near 633 nm missed the measured one by 4 percentage points in the median, but by 19 to 28 in copper, TiN and AuAl₂, and in an earlier test by 38 in VN."}, "notes": ["The spectrum is that of independent particles, without local fields or spin–orbit coupling. The free electrons' damping isn't calculated, but taken as 0.1 eV. The transitions between bands are smeared by 0.1 eV, and their lifetimes, which would smooth peaks and dips, are left out.", "A reflectance is a flat surface's at normal incidence, and the colour is that of its mirror reflection in daylight. They and ε are means over polarisations. The film is free-standing and has that mean ε, and the sunlight is AM1.5G. The sphere is far smaller than the wavelength, and a value for a range is a mean over photon energy.", "r²SCAN puts the filled d bands of Au too high, so any transitions from them begin too low, in a true metal by some tenths of an eV.", "The lowest plasmon is taken as the first energy at which ε₁ rises through zero with an ε₂ under 2, or under 5 if that zero is sharp. The strongest peak of energy loss can lie far higher."], "structure": {"cell": {"a": 6.478}, "sites": [["Li", "4a", 0, 0, 0], ["Li", "4c", 0.25, 0.25, 0.25], ["Au", "4b", 0.5, 0.5, 0.5], ["In", "4d", 0.75, 0.75, 0.75]], "relaxed_in": "r²SCAN", "starting_structure": "a measured one from the Crystallography Open Database"}, "values": {"unscreened_plasma_energy_of_free_electrons_eV": 7.57, "lowest_plasmon_eV": 3.08, "interband_onset_eV": null, "width_of_clear_window_above_plasmon_eV": 0.0, "reflectance_percent": {"450 nm": 67, "550 nm": 87, "633 nm": 90, "650 nm": 90}, "permittivity_at_633_nm": {"ε1": -14, "ε2": 3.2}, "interband_ε2": {"0.5 eV": 15, "0.75 eV": 34, "1 eV": 28, "1.25 eV": 11, "1.5 eV": 5.7, "2 eV": 2.3, "3 eV": 1.4, "5 eV": 6.6}, "plasmonic_quality_−ε1/ε2_at_633_nm": 4.4, "colour_CIELAB": {"L*": 94, "a*": -5, "b*": 16, "C*": 17}, "sunlight_absorbed_by_an_opaque_piece_percent": 17, "daylight_through_a_10_nm_film_percent": 61, "absorption_of_a_small_sphere_in_water_um2_per_um3": {"400 to 700 nm": 55, "700 to 1350 nm": 1.5}, "mean_interband_ε2_from_800_to_2500_nm": 20}, "ground_state": {"method": "r²SCAN", "program": "dft", "energy_above_hull_meV_per_atom": 0, "magnetic_order": "none"}, "notes_on_the_results": {"notes": ["With the transitions between bands, the lowest plasmon lies at 3.08 eV, where the mean ε₁ rises through zero and ε₂, with the free electrons' part, is 1.7.", "Up to 8 eV, the mean ε₂ of the transitions between bands has local peaks of 39 at 0.8 eV and 10 at 4.3 eV. It is already over 1 at 0.3 eV, the lowest energy that is looked at, so no onset is given. It is over 1 at the plasmon, so no clear window, in which it would stay under 1, opens there.", "Between 0.5 and 5 eV, a small sphere of it in water absorbs with its most prominent peak at 2.71 eV, where its cross-section for each volume is 180 μm² per μm³ and ε is −3.5 + 1.6i. The sphere's plasmon needs ε₁ near −3.5 and a small ε₂."]}, "run_times": {"this_property": ["r²SCAN single point with independent-particle optics (4 atoms, 1,024 k-points, 21 empty bands): 27 s on 4 vCPUs (AMD EPYC)."]}}